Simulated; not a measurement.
{"material": "ZrIr₂ on 4H-SiC(0001)", "family": "contacts to silicon carbide", "design": {"semiconductor": "4H-SiC", "face": "(0001)", "contact": "ZrIr2"}, "name": "ZrIr₂ on 4H-SiC(0001)", "semiconductor": "4H-SiC", "semiconductor_face": "(0001)", "contact": "ZrIr2", "contact_structure": "relaxed from COD 1522490", "contact_space_group": "Fd-3m", "spin": "none, so any magnetic order is left out", "terminating_element": null, "segregated_element": null, "method": "Periodic cells of alternating semiconductor and contact, each with two interfaces and its own orientation of the contact, which takes the strain. The learned potential PET-MAD chose each cell's endings and arrangement. Our DFT code then relaxed all but the semiconductor's middle in r²SCAN (PAW, 480 eV). A barrier joins r²SCAN's Fermi level to the bulk's HSE06 band edges through the electrostatic potential in that middle, with spin–orbit coupling in the valence edge. It is the named face's, and the interface energy is the mean of that face's and the opposite one's. The interface energy is against the bulk semiconductor and the strained contact, whose strain energy is the learned potential's, at the chemical potentials given, which are in the middle of any range that is left free, and against the pure element for any added atoms. That with no reservoir has each cell at the potentials that favour it least, of those that the two crystals allow. A relaxation has settled once its forces are under 0.12 eV/Å and the next step promises under 0.03 eV, or once they are under 0.35 eV/Å and two steps have gained under 0.03 eV.", "check_against_measurements": {"summary": "This method failed its comparison with measurements on such contacts. Against 8 published barriers of cleanly laid or reacted contacts on bare 6H-SiC, it was 0.39 eV off (root mean square), and 0.18 eV too high on average. Seven more, on oxygen-covered 3C-SiC, were 0.71 eV too low. Over all 15, the difference between two contacts was 0.51 eV off, which is worse than the 0.41 eV of predicting none, and had the right sign in only 12 of 23 pairs that differ by 0.2 eV or more. Most compounds, and interface energies, are unchecked. The calculated gaps are 0.11 to 0.14 eV under the measured ones in Hara's thesis (Kyoto University). So these values are this method's, and aren't known to be a real contact's.", "properties": {}}, "notes": ["with one cell, the barrier is that of the arrangement found, and another search could give a different one", "on this polar face the barrier is rough, as the potential's slope in the semiconductor's middle is followed in a straight line to the face", "every interface is clean and at 0 K; the search lets the outer 3 to 4 Å of each crystal mix, which for a reactive metal can take up most or all of the contact, as that may be only 11 Å thick", "the search is short and can miss the lowest arrangement, and the barriers have no image lowering or band bending", "the k-mesh is shifted to leave out the zone's centre, so states at a band's very edge aren't sampled; a negative barrier means that the Fermi level lies in the band, and its size is rough", "VASP supplied the band edges' small steps from the k-mesh to the true extrema, and the spin–orbit shift", "the search could add or remove outer atoms, so the element that meets the contact needn't be the one that usually ends this face"], "electron_barrier_eV": 1.6, "hole_barrier_eV": 1.53, "hse06_band_gap_eV": 3.14, "interface_energy_J_per_m2": 1.23, "interface_energy_with_no_reservoir_J_per_m2": 1.64, "values_are": "means over the cells", "cells_without_a_result": 0, "barrier_standard_error_eV": 0.27, "barrier_standard_error_is": "from the 0.27 eV by which such a contact's cells usually scatter", "chemical_potentials_against_the_elements_eV": {"Si": -0.36, "C": -0.36, "Zr": -1.12, "Ir": -0.56}, "cells": [{"contact_face": "(111)", "contact_strains_percent": [2.0, 2.0], "area_angstrom2": 24.6, "formula": "C23Ir11Si25Zr6", "electron_barrier_eV": 1.6, "hole_barrier_eV": 1.53, "interface_energy_J_per_m2": 1.23, "rough_electron_barrier_at_the_opposite_face_eV": 1.66, "k_mesh": [6, 6, 1], "largest_force_eV_per_angstrom": 0.114, "relaxation_settled": true, "thickest_mixed_layer_angstrom": 0.0, "contact_atoms": 17, "contact_atoms_over_3.6_angstrom_from_the_semiconductors": 9, "structure_from_the_learned_potential": {"lattice_angstrom": [[0.0, 5.327, 0.0], [-4.614, -2.664, 0.0], [-1.443, -3.035, 32.607]], "species": ["Zr", "Ir", "Ir", "Ir", "Zr", "Si", "Si", "C", "C", "C", "Si", "Si", "Si", "C", "C", "C", "Si", "Si", "Si", "C", "C", "C", "Si", "Si", "Si", "C", "C", "C", "Si", "Si", "Si", "C", "C", "C", "Si", "Si", "Si", "C", "C", "C", "Si", "Si", "Si", "C", "C", "C", "Si", "Si", "Si", "C", "C", "Si", "Si", "Zr", "Ir", "Ir", "Ir", "Zr", "Ir", "Zr", "Ir", "Ir", "Ir", "Zr", "Ir"], "cartesian_positions_angstrom": [[-3.11, 1.903, -13.304], [-3.03, -0.689, -11.857], [-0.878, 3.012, -11.383], [-0.554, 0.357, -11.375], [-3.04, 1.732, -10.202], [-1.717, -0.886, -9.724], [-4.362, -0.878, -9.719], [-3.075, 1.776, -7.888], [-4.61, -0.892, -7.864], [-1.542, 4.436, -7.856], [-1.558, 0.9, -7.256], [-4.591, 0.899, -7.256], [-3.075, 3.52, -7.232], [-1.536, 0.888, -5.355], [-3.076, -1.777, -5.343], [-4.614, 0.888, -5.355], [-4.615, -0.887, -4.724], [-1.537, 4.439, -4.725], [-3.075, 1.773, -4.726], [-4.614, -0.888, -2.836], [-1.538, 4.44, -2.836], [-3.076, 1.776, -2.836], [-3.076, 0.0, -2.205], [0.0, 0.0, -2.205], [-1.538, 2.664, -2.205], [-3.076, 0.0, -0.312], [0.0, 0.0, -0.312], [-1.538, 2.664, -0.312], [-4.614, -0.888, 0.312], [-1.538, 4.44, 0.312], [-3.076, 1.776, 0.312], [-4.614, -0.888, 2.199], [-1.538, 4.44, 2.199], [-3.076, 1.776, 2.199], [-1.538, 0.888, 2.83], [-3.076, -1.776, 2.83], [-4.614, 0.888, 2.83], [-1.538, 0.888, 4.726], [-3.072, -1.772, 4.724], [-4.614, 0.889, 4.725], [-4.612, -0.892, 5.348], [-1.532, 4.443, 5.357], [-3.08, 1.782, 5.347], [-3.075, 1.782, 7.226], [-4.611, -0.886, 7.229], [-1.541, 4.438, 7.249], [0.001, 5.331, 7.893], [-1.537, 2.655, 7.878], [-3.081, 0.012, 7.875], [-3.169, 0.056, 9.707], [-1.547, 2.552, 9.717], [-0.016, 1.946, 10.539], [-2.96, 1.679, 10.57], [-1.692, 4.339, 11.059], [-4.076, -2.288, 12.209], [-4.254, 0.378, 12.737], [-1.873, 1.52, 12.83], [-1.748, 4.245, 14.21], [-0.022, 1.288, 14.683], [-3.255, 1.632, 15.227], [-1.048, 2.911, 16.568], [-3.178, -0.747, 16.79], [-0.69, 0.24, 17.007], [-3.078, 1.598, 18.373], [-1.73, 3.988, 18.909]]}, "structure_relaxed_in_r2scan": {"lattice_angstrom": [[0.0, 5.327, 0.0], [-4.614, -2.664, 0.0], [-1.425, -3.064, 32.612]], "species": ["Zr", "Ir", "Ir", "Ir", "Zr", "Si", "Si", "C", "C", "C", "Si", "Si", "Si", "C", "C", "C", "Si", "Si", "Si", "C", "C", "C", "Si", "Si", "Si", "C", "C", "C", "Si", "Si", "Si", "C", "C", "C", "Si", "Si", "Si", "C", "C", "C", "Si", "Si", "Si", "C", "C", "C", "Si", "Si", "Si", "C", "C", "Si", "Si", "Zr", "Ir", "Ir", "Ir", "Zr", "Ir", "Zr", "Ir", "Ir", "Ir", "Zr", "Ir"], "cartesian_positions_angstrom": [[-3.161, 1.888, -13.27], [-3.024, -0.701, -11.895], [-0.85, 3.016, -11.385], [-0.567, 0.356, -11.395], [-3.035, 1.741, -10.198], [-1.725, -0.895, -9.715], [-4.372, -0.896, -9.702], [-3.073, 1.777, -7.901], [-4.606, -0.891, -7.848], [-1.543, 4.436, -7.85], [-1.556, 0.898, -7.256], [-4.592, 0.899, -7.257], [-3.073, 3.523, -7.228], [-1.537, 0.889, -5.353], [-3.075, -1.778, -5.339], [-4.613, 0.889, -5.354], [-4.614, -0.887, -4.726], [-1.536, 4.441, -4.725], [-3.075, 1.774, -4.723], [-4.614, -0.888, -2.836], [-1.538, 4.44, -2.836], [-3.076, 1.776, -2.836], [-3.076, 0.0, -2.205], [0.0, 0.0, -2.205], [-1.538, 2.664, -2.205], [-3.076, 0.0, -0.312], [0.0, 0.0, -0.312], [-1.538, 2.664, -0.312], [-4.614, -0.888, 0.312], [-1.538, 4.44, 0.312], [-3.076, 1.776, 0.312], [-4.614, -0.888, 2.199], [-1.538, 4.44, 2.199], [-3.076, 1.776, 2.199], [-1.538, 0.888, 2.83], [-3.076, -1.776, 2.83], [-4.614, 0.888, 2.83], [-1.534, 0.887, 4.727], [-3.069, -1.774, 4.723], [-4.609, 0.886, 4.727], [-4.606, -0.894, 5.348], [-1.529, 4.44, 5.353], [-3.074, 1.78, 5.344], [-3.061, 1.778, 7.231], [-4.6, -0.889, 7.241], [-1.534, 4.434, 7.256], [0.015, 5.322, 7.864], [-1.525, 2.655, 7.873], [-3.069, 0.009, 7.872], [-3.169, 0.077, 9.716], [-1.544, 2.553, 9.723], [-0.02, 1.95, 10.545], [-3.024, 1.732, 10.525], [-1.723, 4.336, 11.05], [-4.126, -2.284, 12.208], [-4.24, 0.384, 12.736], [-1.912, 1.549, 12.836], [-1.762, 4.238, 14.208], [-0.052, 1.28, 14.662], [-3.282, 1.641, 15.267], [-1.03, 2.931, 16.547], [-3.195, -0.763, 16.764], [-0.718, 0.242, 16.996], [-3.087, 1.569, 18.423], [-1.782, 3.968, 18.876]]}}], "notes_on_the_results": {"notes": ["the search could add or remove atoms at the chemical potentials given, as if from a reservoir, and the interface energy includes what that gained; had the two crystals been their only source, with pure elements left over, the same cells would give 1.64 J/m², or less if those elements reacted in turn"]}, "run_times": ["structure search with the learned potential PET-MAD (65 atoms): 535 s on 16 vCPUs (AMD EPYC).", "r²SCAN relaxation in our DFT code (65 atoms): 47 s on 16 vCPUs (AMD EPYC).", "r²SCAN single point in our DFT code (65 atoms): 95 s on 16 vCPUs (AMD EPYC)."]}